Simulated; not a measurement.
{"formula": "Ra(AsF6)2", "space_group": "P1", "property": "one free layer's structure and bands, and the energy to peel it off the crystal", "method": {"name": "r²SCAN+rVV10, with HSE06 for the gap that is marked so", "program": "dft", "known_error": "In our tests its exfoliation energies lay within the wide scatter of measurements for three crystals and 35% under the one measurement for a fourth, the gaps of 11 monolayers were on average a fifth narrower than tunnelling spectra give on a substrate (which itself narrows them), and the ionisation energies of three dichalcogenides were within 0.15 eV of the usual values on a substrate, so that with the narrow gaps their affinities came out 0.4 to 0.6 eV too large, while wide-gap BN's ionisation energy was 1.5 eV too small. Those tests were all without HSE06."}, "notes": ["The layer's other figures leave out spin–orbit coupling.", "The shortest contact between the crystal's layers is F–F.", "The layer was relaxed with about 14 Å of vacuum between its images, keeping its symmetry, and wasn't tested for distortions or unstable vibrations. Its cell is converged to about 0.3% by its stress, with any steps made between relaxations in fixed cells.", "The space group and the ground state are the bulk crystal's, as are the sizes of the errors in the later notes, though their warnings about the method hold for the layer too.", "The remaining notes are on the crystal's structure and ground state.", "Nearly all the compounds of Ra from which the hull is built are copies of like elements' compounds, so a missing competing phase is likelier than usual.", "The gap of a halide in r²SCAN+rVV10 is typically 25 to 35% too narrow, by our tests."], "caution": "Some of these results are doubtful; see the notes after them.", "values": {"exfoliation_energy_meV_per_Å2": 9.0, "exfoliation_energy_meV_per_atom": 14, "layer_band_gap_eV": 6.58, "layer_gap_is_direct": true, "layer_valence_top_at": "Γ", "layer_conduction_bottom_at": "Γ", "layer_band_gap_hse06_eV": 8.2, "layer_band_gap_with_spin_orbit_eV": 6.58, "layer_ionisation_energy_eV": 11.26, "layer_electron_affinity_eV": 4.67, "layer_magnetic_order": "none", "layer_thickness_between_outermost_nuclei_Å": 7.55, "layer_strain_when_freed_percent": {"least": -0.3, "greatest": 0.3}, "layer_spacing_in_the_crystal_Å": 9.12, "shortest_contact_between_layers_Å": 2.76}, "structure": {"free_layer": {"layer_group_in_its_standard_setting": "c211", "cell": {"a": 5.037, "b": 5.413, "gamma": 117.73}, "columns": ["element", "x", "y", "height_Å"], "atoms": [["Ra", 0.9813, 0.9626, 0.0], ["As", 0.5812, 0.3469, -2.443], ["As", 0.7657, 0.3469, 2.443], ["F", 0.6771, 0.215, -3.773], ["F", 0.6008, 0.6314, -3.242], ["F", 0.1986, 0.15, -2.7], ["F", 0.9518, 0.5349, -1.883], ["F", 0.553, 0.0645, -1.405], ["F", 0.4814, 0.4684, -0.921], ["F", 0.987, 0.4684, 0.921], ["F", 0.5115, 0.0645, 1.405], ["F", 0.5831, 0.5349, 1.883], ["F", 0.9513, 0.15, 2.7], ["F", 0.0307, 0.6314, 3.242], ["F", 0.5379, 0.215, 3.773]], "relaxed_in": "r²SCAN+rVV10"}, "bulk_crystal": {"cell": {"a": 5.051, "b": 5.407, "c": 9.507, "alpha": 76.57, "beta": 75.61, "gamma": 62.06}, "sites": [["Ra", "1a", 0, 0, 0], ["As", "1a", 0.3068, 0.3102, 0.266], ["As", "1a", 0.3051, 0.454, 0.732], ["F", "1a", 0.0281, 0.5313, 0.8989], ["F", "1a", 0.067, 0.7616, 0.6452], ["F", "1a", 0.1319, 0.2626, 0.7036], ["F", "1a", 0.1659, 0.1374, 0.4118], ["F", "1a", 0.2438, 0.5794, 0.3524], ["F", "1a", 0.3839, 1.0522, 0.153], ["F", "1a", 0.4616, 0.4767, 0.0997], ["F", "1a", 0.4652, 0.6278, 0.7929], ["F", "1a", 0.5226, 0.1416, 0.8455], ["F", "1a", 0.5831, 0.3602, 0.5862], ["F", "1a", 0.6787, 0.1126, 0.2967], ["F", "1a", 0.9583, 0.5076, 0.2026]], "relaxed_in": "r²SCAN+rVV10", "starting_structure": "a guess, made by putting other elements into another crystal's structure, with its cell estimated from like compounds, by learned potentials and a fit to DFT's volumes"}}, "ground_state": {"method": "r²SCAN+rVV10", "program": "dft", "energy_above_hull_meV_per_atom": 0, "magnetic_order": "none"}, "notes_on_the_results": {"notes": ["Where the edges lie is less sure than the gap, since other valleys may come close.", "In HSE06, by the DFT code, at the same positions and without spin–orbit coupling, the layer's gap is 8.20 eV, direct or nearly so. The crystal's gap in HSE06 is 8.01 eV.", "In the DFT code's r²SCAN+rVV10, the layer's gap is 6.58 eV with spin–orbit coupling and 6.58 eV without."]}, "run_times": {"this_property": ["r²SCAN+rVV10 single point, 10 runs (15 atoms, 75 k-points): 14 to 49 s each on 16 vCPUs, summing to 4.1 min.", "r²SCAN+rVV10 single point, 3 runs (15 atoms, cell with vacuum): from 84 s to 2.1 min (both of those: 25 k-points) on 4 vCPUs (Intel Xeon), summing to 5.3 min.", "r²SCAN+rVV10 relaxation in a fixed cell, 5 runs (15 atoms, 25 k-points, cell with vacuum): from 55 s (4 steps) to 4.9 min (7 steps) on 16 vCPUs, summing to 9.7 min.", "r²SCAN+rVV10 single point with band energies, 4 runs (15 atoms, 25 k-points, cell with vacuum): from 19 s (bands at 33 k-points) to 53 s (bands at 56 k-points) on 16 vCPUs, summing to 2.1 min.", "HSE06 single point with band energies (15 atoms, 15 k-points, bands at 3 k-points, cell with vacuum): 32 s on 32 vCPUs (Intel Xeon).", "HSE06 single point with band energies (15 atoms, 24 k-points, bands at 2 k-points): 16 s on 16 vCPUs (AMD EPYC).", "r²SCAN+rVV10+SOC single point with band energies (15 atoms, 15 k-points, bands at 12 k-points, cell with vacuum): 53 s on 16 vCPUs (AMD EPYC).", "Together these used 5.2 vCPU-hours."]}}